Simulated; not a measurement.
{"formula": "ScCu4Si2", "space_group": "P4_2/mnm", "property": "electric field gradients and quadrupole couplings", "method": {"name": "r²SCAN", "program": "dft", "known_error": "In our tests on 74 crystals, 83 quadrupole couplings of various elements lay typically 10% from the measured ones, and within 25% four times in five, though small ones can be far off."}, "notes": ["The gradients are for atoms at rest. Vzz is the tensor's principal value of largest size. A coupling is the size of eQVzz/h, for the isotope's tabulated quadrupole moment Q (Stone, IAEA, INDC(NDS)-0833, 2021)."], "caution": "Some of these results are doubtful; see the notes after them.", "structure": {"cell": {"a": 7.062, "c": 3.798}, "sites": [["Sc", "2a", 0, 0, 0], ["Cu", "8i", 0.1555, 0.5925, 0], ["Si", "4f", 0.2838, 0.2838, 0]], "relaxed_in": "r²SCAN", "starting_structure": "a calculated one from the Alexandria database"}, "values": {"sites": {"Sc": {"Vzz_1e21_V_per_m2": -1.14, "asymmetry": 0.51, "isotope": "45Sc", "quadrupole_coupling_size_MHz": 6.07, "highest_NQR_line_MHz": 1.27}, "Cu": {"Vzz_1e21_V_per_m2": -0.83, "asymmetry": 0.4, "Vzz_axis": "at right angles to c (towards a neighbouring Cu)", "isotope": "63Cu", "quadrupole_coupling_size_MHz": 4.4, "highest_NQR_line_MHz": 2.26}, "Si": {"Vzz_1e21_V_per_m2": 1.52, "asymmetry": 0.81}}}, "ground_state": {"method": "r²SCAN", "program": "dft", "energy_above_hull_meV_per_atom": 13, "magnetic_order": "none"}, "notes_on_the_results": {"notes": ["At Cu, a coarser mesh of k-points changes the gradient by 8%.", "By Löwdin's projections, Cu's d orbitals hold 9.71 electrons, and dxy + dx²−y² − (dxz + dyz)/2 − dz² is −0.02, with z along the axis of Vzz. These counts move charge from anions to cations, so they compare only between sites with like neighbours, and to about 0.03 electron. A positive imbalance makes Vzz more positive, but uneven p orbitals, which aren't counted, often outweigh it.", "At Sc and Si, a coarser mesh of k-points may change the gradient by up to a quarter, or by 0.04 × 10²¹ V/m² where it is small.", "Where the asymmetry is near 1, Vzz's sign and axis say little."]}, "run_times": {"this_property": ["r²SCAN single point with electric field gradients (14 atoms, 980 k-points): 13 s on 16 vCPUs (AMD EPYC).", "r²SCAN single point with electric field gradients (14 atoms, 450 k-points): 27 s on 4 vCPUs (AMD EPYC).", "r²SCAN single point (14 atoms, 450 k-points): 39 s on 4 vCPUs (AMD EPYC).", "Together these used 7.9 vCPU-minutes."]}}